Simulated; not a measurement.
{"formula": "SnGeO4", "space_group": "I4_1md", "property": "point defect", "of": {"defect": "Al on Ge's site"}, "method": {"name": "r²SCAN supercell at one k-point, searched from several starting structures in PBEsol, relaxed in VASP, given its energies by single points in our DFT code, corrected for its size, and set against HSE06's band edges", "program": "VASP 6.6.1 for the supercells' structures, with our DFT code for their energies, our DFT code for the band edges and the permittivity, and pydefect 0.10.1 for the correction", "known_error": "Twenty-four acceptors' levels were 0.26 eV from measured ones on average, and mostly too deep, and localised holes were up to 0.8 eV too deep; formation energies were 0.5 eV off for Schottky and Frenkel pairs, nearly all in halides, and a like calculation of neutral oxygen vacancies was 0.8 eV off. All those tests but the oxygen vacancies' had VASP's energies for the supercells, and not our DFT code's. The cells weren't relaxed again in our DFT code, which would usually change the energies only slightly. A capture's relaxation and emission peak are more sensitive to that."}, "notes": ["Charges from +1 to −1 were calculated, in a supercell of 96 atoms whose images lie 11.0 Å apart. There, at one mean-value k-point, away from Γ, VASP relaxed eight defect structures with PBEsol, and then, with r²SCAN, the best at each charge that the defect held. A relaxation stops, often at its first step in the second functional, once it is predicted to gain under 4 meV more in the first or 8 meV in the second, and that gain is counted. One that runs out of steps may have up to 50 meV left. The size correction (after Kumagai and Oba) uses a static permittivity of 10.1 to 17.8 by axis.", "The remaining notes are on the crystal's structure and ground state.", "The gap of an oxide of Zn, Cd, In or tetravalent Sn in r²SCAN is often half the real one."], "caution": "Some of these results are doubtful; see the notes after them.", "structure": {"cell": {"a": 6.506, "c": 6.074}, "sites": [["Sn", "4a", 0, 0, 0], ["Ge", "4a", 0, 0, 0.497], ["O", "8b", 0, 0.1902, 0.2671], ["O", "8b", 0, 0.1944, 0.7327]], "relaxed_in": "r²SCAN", "starting_structure": "a calculated one from the Alexandria database"}, "values": {"host_band_gap_eV": 3.06, "stable_charges": [0, -1], "further_charges_may_be_stable": true, "transition_levels": [{"charges": "0/-1", "above_valence_band_eV": 0.79, "below_conduction_band_eV": 2.27, "kind": "hole localised at the defect"}], "formation_energy_with_fermi_level_at_valence_band_top_eV": {"0": 1.69, "-1": 2.48}, "formation_energy_with_fermi_level_in_mid_gap_eV": 0.95, "growth_for_these_energies": {"favours_the_defect": "most", "chemical_potentials_from_elements_at_0_K_eV": {"Al": -6.67, "Ge": -3.25}, "in_equilibrium_with": ["the phases into which the crystal would decompose, in its place", "O₂ gas at 1000 K and 1 bar", "solid GeO₂ from the Materials Project", "solid Al₂GeO₅ (structure by analogy)"]}, "unpaired_electrons": {"0": 1, "-1": 0}, "capture_of_a_carrier": {"charge_before": 0, "captures": "electron", "zero_phonon_line_eV": 2.27, "relaxation_energy_eV": 1.02, "mean_phonon_energy_meV": 61, "huang_rhys_factor": 16.8, "classical_barrier_to_nonradiative_capture_eV": 0.38, "emission_peak_if_radiative_eV": 1.25, "emission_width_at_300_K_eV": 0.64}}, "ground_state": {"method": "r²SCAN", "program": "our DFT code", "energy_above_hull_meV_per_atom": 50, "magnetic_order": "none"}, "notes_on_the_results": {"notes": ["Aligned by the mean electrostatic potential, HSE06's valence-band top lies 0.91 eV below r²SCAN's, and its conduction-band bottom 0.25 eV above r²SCAN's, whose gap is 1.90 eV with the supercell's settings. These values leave out spin–orbit coupling, which hardly changes the ground state's gap. Unless it is said below, a deep level stays put while those edges move, so its depth changes by that edge's shift.", "The formation energies and levels are from single points in our DFT code with r²SCAN, at the same k-point, on the structures that VASP relaxed: the perfect cell's and the defect's at charges of 0 and −1, and also as the trapped hole distorts it. The elements' energies are our DFT code's too, as the chemical potentials are. The structures, the spins, the orbitals that decide which states count and the relaxation that follows a capture are VASP's. So are r²SCAN's own gap and band edges above.", "At the level (0/−1) the hole is localised on a single O (one with 1 Al and 2 Sn neighbours). Its energy is taken from the orbital that it empties, in the distorted cell with that orbital filled, since r²SCAN would spread it out, and moves with the valence-band top from r²SCAN to HSE06. It isn't known whether the defect can turn positive, since no starting structure put a second hole into the first one's distortion.", "At a charge of −1, it has 6 O at 1.86 to 2.00 Å, where Ge had 6 O at 1.87 to 1.99 Å. At a charge of 0 the defect has the localised hole. 76% of its orbital is on one O. The O's bond to Al, of 1.86 Å, lengthens by 0.08 Å, and its 2 bonds to Sn, of 1.98 to 2.02 Å, lengthen by 0.12 Å.", "These energies put the crystal 50 meV per atom above its competing phases of other formulas, so it is taken as level with them, which narrows the chemical potentials' range or fixes them.", "At a charge of 0 the defect can capture an electron from the conduction-band bottom, which frees 2.27 eV. The atoms then move, by 2.1 amu^½ Å in mass-weighted distance, and give 1.02 eV to phonons, so the emission peaks at 1.25 eV. Of that relaxation, 0.32 eV is the correction for the cell's size, mostly for the ions' polarisation beyond it. The motion and its forces are only those within the cell. By the forces that set off that motion, the phonons' mean energy is 61 meV, and so the Huang–Rhys factor is 17. That makes the band 0.58 eV wide at half its height in the cold, and 0.64 eV at 300 K. The two states' parabolas cross 0.38 eV up, which is the classical barrier to capture without light. Any error in HSE06's gap passes into these energies. Stiff modes rule the phonons' mean energy, so the Huang–Rhys factor is a lower bound. In our tests in GaN, this method's emission peaks were 0.15 to 0.9 eV too low.", "O₂ is taken as no richer than at 1000 K and 1 bar, and all else is at 0 K. With the Fermi level less than 0.58 eV below the conduction-band bottom its energy is below zero, so it would form until it had pushed the Fermi level back.", "Only the nearest neighbours are listed, so longer bonds may be left out. HSE06 often makes so wide a gap too narrow, by a few tenths of an eV or, in the widest, by over 2 eV, so levels may lie further from one edge or both than is given, and one just inside the true gap may be missed. The edges' error also passes into the formation energies of charged states, and of those with a shallow or localised carrier."]}, "run_times": {"this_property": ["Our DFT code, r²SCAN single point (12 atoms, 4×4×4 k-mesh): 8 s on 4 vCPUs (AMD EPYC).", "Our DFT code, HSE06 single point (12 atoms, 4×4×4 k-mesh): 16 s on 16 vCPUs (AMD EPYC).", "Our DFT code, r²SCAN single point with band energies (12 atoms, 192 k-points, bands at 4 k-points): 11 s on 4 vCPUs (AMD EPYC).", "Our DFT code, r²SCAN DFPT Γ-point phonons, permittivity and Born charges with their ground state (12 atoms, 5×5×5 k-mesh, further k-points of its own for the field's response): 35 s on 16 vCPUs (AMD EPYC).", "pydefect, finite-size charge corrections, 16 runs: 2 to 3 s each on 4 vCPUs, summing to 33 s.", "Our DFT code, r²SCAN single point, 4 runs (96 atoms, 1 k-point): from 80 s (charged cell) to 3.5 min (spin-polarised) on 4 vCPUs (Intel Xeon), summing to 8.4 min.", "Our DFT code, r²SCAN single point with band energies (12 atoms, 192 k-points, bands at 18 k-points): 47 s on 4 vCPUs (Intel Xeon).", "Its runs, timed or not, include those on the perfect crystal, and any on an element, but not those behind its hull of competing phases."]}}